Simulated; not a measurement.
{"property": "formation energy and charge levels of a defect in a 2D semiconductor or insulator", "host": "monolayer MoS₂ (2H)", "formula": "MoS2", "defect": "vanadium (V) on a site of S", "symbol": "V_S", "series": ["Atoms on a site of S, in monolayer MoS₂, with what is put in changing", "Monolayers with V on the site of an anion, with the host changing"], "method": "Plane-wave PAW DFT in our DFT code, on a free-standing monolayer that repeats only in its plane, with no symmetry and no vibrations. r²SCAN+rVV10 made 107 rough relaxations in a cell of 48 sites at one k-point, from different sites, remade bonds, random moves and net spins, and from the lowest neutral shapes among 120 relaxations in the learned potential PET-MAD and in another. r²SCAN+rVV10 relaxed the lowest few at each charge in the main cell of 108 sites at Γ, and HSE06, which has no dispersion here, relaxed the lowest few of those, and each charge's shape at the next. r²SCAN+rVV10 also tried HSE06's lowest. rev-vdW-DF2 relaxed only r²SCAN+rVV10's lowest, or failing that HSE06's. Each of these three functionals has its own lattice, which is held. Forces were brought under 0.025 eV/Å. The charges from −2 to +2 were tried. The screened hybrid is a single point on HSE06's structure. It is r²SCAN with a share of exact exchange that follows the sheet's calculated screening, from 6% at short range to 100% at long range. Spin–orbit coupling is only in the values that name it, which are single points with any moment along the normal. Each listed charge's lowest state in the main cell was tested by our DFT code's search for lower electronic states. A charged cell is corrected to a lone defect by our own form of the dielectric-slab correction (after Komsa and others, Phys. Rev. X 4, 031044), with r²SCAN+rVV10's static polarisabilities and the far atoms' potentials.", "lab_check_and_known_error": "This kind missed its lab check for levels, sites and ionisation energies, and passed it for the type of doping. The levels were measured by tunnelling in Mo and W dichalcogenides on substrates, while these sheets are free, and are themselves uncertain by 0.1 to 0.35 eV. With spin–orbit shifts added, HSE06's one-electron levels missed 21 measured depths by 0.30 eV on average (14% of the gap, against a mark of 10%), mostly by being shallower, and ordered 87% of clearly different pairs rightly. Its charge transition levels missed 12 by 0.29 eV (15%), the screened hybrid's by 0.27 (14%), and both ordered only 55% rightly. HSE06 had the measured type of doping in 24 of 26 cases, and the site, shape or spin in 10 of 14, some of them measured on thicker crystals, and two hosts' ionisation energies missed by 3% on average. Before doubtful measurements were set aside those were 25 of 29, 10 of 15 and, for three hosts, 6%. No formation energy was checked against a measurement. In r²SCAN+rVV10, and mostly in Mo and W dichalcogenides, a cell about twice as large moved formation energies and levels by 0.02 eV on average (under 1% of the mean energy or gap), though a shallow carrier's can move by 0.2. In that functional VASP repeated 49 formation energies to 0.02 eV on average (0.7% of their mean size), and 99 levels to under 0.01 eV (0.3% of the gap). In 59 cases from across this kind, a search with three times the starts found an HSE06 state that was over 0.1 eV lower (4% of a typical gap) at 10 of 195 charges, by up to 0.85 eV, though at none in a Mo or W dichalcogenide.", "definitions": "A defect counts as named while its guests stay near their sites and no other atom leaves its own by most of a bond. Other defects of the same atoms, such as swaps, weren't searched in full. Charge transition levels are thermodynamic, between the lowest shapes and spins found at each charge, and include the weakly screened energy of charging a sheet in vacuum. Of the band gaps, only the screened hybrid's and G₀W₀'s have that energy too, so a level just beyond another method's edge (a negative depth) can be inside a free sheet's gap. The screened hybrid's depths can be a few tenths of an eV too large, as its gap is mostly wider than G₀W₀'s and lacks spin–orbit coupling. A substrate or a dielectric would narrow the gap, and make donors and acceptors shallower. A carrier spreads over the cell if its mean weight on the outer half of the atoms is over 60% of that on all. A charge that is only such a carrier isn't counted, and a method that doesn't hold a charge has no value for its levels. A defect that is positive at mid-gap acts as a donor, and one that is negative as an acceptor, while a neutral one may still be a deep trap. There two charges are given where a level lies within 0.1 eV, and a neutral defect's spread carrier counts as given up. The screening length is 2π times the in-plane polarisability. One-electron levels are Kohn–Sham eigenvalues above that method's valence band, aligned by the far atoms with no charge correction. They're among the ten bands on either side of the last filled one, less those that spread over the cell. Without spin or spin–orbit coupling each holds two electrons. HSE06's solid reservoirs have r²SCAN+rVV10's cells, which are scaled to its own minimum unless they hold layers, chains or molecules. In a limit that is rich in one of the host's elements, the monolayer sets the other's, and no further compound is considered. A method in which the monolayer is unstable against its elements has no such limits. Heights count from the bent sheet, and nearest atoms are in Å from the defect's middle, with z along the normal. Moments are Hirshfeld's. A small v is a vacancy.", "notes": ["HSE06 suits metals poorly, so its formation energies that rest on metallic vanadium are less sure, though the levels don't rest on that. In HSE06, r²SCAN+rVV10 and rev-vdW-DF2 that metal has a cohesion of about 3.5, 4.9 and 5.6 eV an atom.", "V_S(+1) has opposed moments in HSE06, which favours them, so it may be a broken-symmetry stand-in for the true spin state. Its largest moment is 2.5 μB there, and 2.2 in r²SCAN+rVV10.", "V_S(0) has opposed moments in HSE06, which favours them, so it may be a broken-symmetry stand-in for the true spin state. Its largest moment is 2.3 μB there, and 1.9 in r²SCAN+rVV10.", "V_S(-1) has opposed moments in HSE06, which favours them, so it may be a broken-symmetry stand-in for the true spin state. Its largest moment is 2.8 μB there, and 2.5 in r²SCAN+rVV10.", "In r²SCAN+rVV10 the level to the charge +2 lies well inside the valence band, and isn't listed.", "At the charge -2, HSE06 didn't hold a further electron at the defect."], "host_values": {"lattice_constants_Å": {"HSE06": [3.15], "r²SCAN+rVV10": [3.172], "rev-vdW-DF2": [3.17]}, "bonds_in_HSE06_Å": {"Mo–S": [2.39]}, "band_gap_eV": {"HSE06": 2.22, "screened hybrid": 2.75, "r²SCAN+rVV10": 1.77, "rev-vdW-DF2": 1.73, "r²SCAN+rVV10 with spin–orbit coupling": 1.73, "G₀W₀ from r²SCAN, on HSE06's structure": 2.49}, "valence_band_from_the_vacuum_eV": {"HSE06": -6.38, "screened hybrid": -6.66, "r²SCAN+rVV10": -6.16, "rev-vdW-DF2": -6.16, "r²SCAN+rVV10 with spin–orbit coupling": -6.12}, "static_screening_length_in_r²SCAN+rVV10_Å": 42.2, "formation_energy_eV_per_formula_unit": {"HSE06": -2.92, "r²SCAN+rVV10": -2.78, "rev-vdW-DF2": -2.68}}, "formation_energy_when_neutral_eV": {"from non-magnetic bcc V and α-S": {"HSE06": 2.87, "r²SCAN+rVV10": 3.72, "rev-vdW-DF2": 4.04}, "on the two limits": "They are lower bounds, since a guest's own compounds with the host's elements may form first, which can raise them by several eV.", "Mo-rich, with V from non-magnetic bcc V": {"HSE06": 1.41, "r²SCAN+rVV10": 2.34, "rev-vdW-DF2": 2.7}, "S-rich, with V from non-magnetic bcc V": {"HSE06": 2.87, "r²SCAN+rVV10": 3.72, "rev-vdW-DF2": 4.04}}, "charge_with_the_Fermi_level_at_mid_gap": {"HSE06": "0", "screened hybrid": "0", "r²SCAN+rVV10": "0", "rev-vdW-DF2": "0"}, "charges_stable_within_the_gap": {"HSE06": [1, 0, -1], "screened hybrid": [1, 0, -1]}, "charge_transition_levels": [{"transition": "(+1/0)", "from_the_vacuum_eV": {"HSE06": -5.82, "screened hybrid": -5.83, "r²SCAN+rVV10": -5.85, "rev-vdW-DF2": -5.96, "r²SCAN+rVV10 with spin–orbit coupling": -5.85}, "above_the_valence_band_eV": {"HSE06": 0.55, "screened hybrid": 0.83, "r²SCAN+rVV10": 0.31, "rev-vdW-DF2": 0.2, "r²SCAN+rVV10 with spin–orbit coupling": 0.28}, "below_the_conduction_band_eV": {"HSE06": 1.67, "screened hybrid": 1.93, "r²SCAN+rVV10": 1.46, "rev-vdW-DF2": 1.53, "r²SCAN+rVV10 with spin–orbit coupling": 1.45}}, {"transition": "(0/-1)", "from_the_vacuum_eV": {"HSE06": -4.56, "screened hybrid": -4.5, "r²SCAN+rVV10": -4.52, "rev-vdW-DF2": -4.5, "r²SCAN+rVV10 with spin–orbit coupling": -4.51}, "above_the_valence_band_eV": {"HSE06": 1.81, "screened hybrid": 2.16, "r²SCAN+rVV10": 1.64, "rev-vdW-DF2": 1.66, "r²SCAN+rVV10 with spin–orbit coupling": 1.61}, "below_the_conduction_band_eV": {"HSE06": 0.41, "screened hybrid": 0.6, "r²SCAN+rVV10": 0.13, "rev-vdW-DF2": 0.07, "r²SCAN+rVV10 with spin–orbit coupling": 0.12}}], "agreement_of_the_methods": "HSE06, r²SCAN+rVV10 and rev-vdW-DF2 agree on the sign of the formation energy from the elements, and span 1.17 eV, or 29% of the largest. HSE06, screened hybrid, r²SCAN+rVV10 and rev-vdW-DF2 agree on its charge at mid-gap. From the vacuum, the 4 functionals' (+1/0) levels span 0.14 eV, or 6% of HSE06's gap. From the vacuum, the 4 functionals' (0/-1) levels span 0.06 eV, or 3% of HSE06's gap.", "states": [{"charge": 1, "method": "HSE06", "net_spin_μB": 2, "structure": "One V lies 0.50 Å outwards and 0.69 Å sideways from a site of S, with 2 S at 2.50 and 2.52 Å and 4 Mo at 2.67, 2.69, 3.17 and 3.57 Å.", "largest_moments_μB": ["V 2.47", "Mo -0.41", "Mo -0.40", "Mo 0.16", "Mo 0.10"], "Bader_charges_e": ["V +1.07"], "one_electron_levels_in_the_gap_eV": {"HSE06": ["1.80: up, empty, 65% on Mo, 25% on S, 11% on V", "1.86: up, empty, 44% on V, 35% on Mo, 21% on S", "1.90: up, empty, 66% on V, 21% on Mo, 13% on S", "1.96: up, empty, 57% on Mo, 27% on S, 15% on V", "0.09: down, filled, 61% on Mo, 27% on S, 12% on V", "1.32: down, empty, 61% on Mo, 27% on S, 12% on V"], "r²SCAN+rVV10 with spin–orbit coupling": ["0.04: filled", "0.77: empty", "1.06: empty", "1.13: empty", "1.32: empty", "1.47: empty", "1.56: empty"]}, "charge_correction_eV": 0.86, "nearest_atoms": ["V 0.00 0.00 1.97", "Mo -0.03 -2.41 -0.09", "S 1.49 1.95 1.50", "Mo -1.61 0.20 -0.18", "S -1.53 1.94 1.51", "Mo 1.57 0.21 -0.19", "S 1.52 -3.32 1.49", "S -1.57 -3.32 1.49", "S 3.04 -0.69 1.46", "S -3.10 -0.70 1.47", "S -0.02 -0.68 -1.71", "Mo -0.02 2.93 -0.07"], "next_states_found": [{"higher_by_eV": {"HSE06": 0.18}, "net_spin_μB": 4, "structure": "One V lies 0.66 Å outwards and 0.63 Å sideways from a site of S, with 2 S at 2.58 Å and 3 Mo at 2.79 (×2) and 3.25 Å."}, {"higher_by_eV": {"HSE06": 0.58}, "net_spin_μB": 0, "structure": "One V lies 0.18 Å outwards and 0.68 Å sideways from a site of S, with 4 Mo at 2.46 (×2), 2.93 and 3.41 Å and 2 S at 2.47 Å."}]}, {"charge": 0, "method": "HSE06", "net_spin_μB": 1, "structure": "One V lies 0.37 Å outwards and 0.49 Å sideways from a site of S, with 4 Mo at 2.62 (×2), 2.97 and 3.68 Å and 2 S at 2.63 Å.", "largest_moments_μB": ["V 2.26", "Mo -0.46", "Mo -0.46", "Mo -0.46", "Mo 0.09", "Mo 0.06", "Mo 0.06"], "Bader_charges_e": ["V +1.02"], "one_electron_levels_in_the_gap_eV": {"HSE06": ["2.18 (×2): up, empty, 60% on Mo, 24% on S, 16% on V", "0.18: down, filled, 59% on Mo, 27% on S, 14% on V", "0.48: down, filled, 60% on Mo, 27% on S, 13% on V"], "r²SCAN+rVV10 with spin–orbit coupling": ["0.09: filled", "0.15 (×2): filled", "0.48: filled", "1.51 (×2): empty"]}, "nearest_atoms": ["V 0.00 0.00 1.81", "Mo 1.94 1.13 -0.13", "Mo -1.16 1.15 -0.23", "Mo 0.41 -1.58 -0.23", "S -1.10 -2.36 1.47", "S -2.60 0.23 1.47", "S 1.95 -2.39 1.43", "S -1.09 2.89 1.43", "S 3.47 0.23 1.48", "S 1.94 2.90 1.48", "S 0.43 0.25 -1.75", "Mo -2.72 -1.57 -0.10"], "next_states_found": [{"higher_by_eV": {"HSE06": 0.19}, "net_spin_μB": 3, "structure": "One V lies 0.49 Å outwards and 0.52 Å sideways from a site of S, with 2 S at 2.62 and 2.64 Å and 3 Mo at 2.71 (×2) and 3.05 Å. Its moments are opposed (a broken-symmetry state), so this isn't a true gap between multiplets."}, {"higher_by_eV": {"HSE06": 0.46}, "net_spin_μB": 5, "structure": "One V lies 0.60 Å outwards from a site of S, with 3 Mo at 2.86 Å."}]}, {"charge": -1, "method": "HSE06", "net_spin_μB": 2, "structure": "One V lies 0.36 Å outwards and 0.11 Å sideways from a site of S, with 3 Mo at 2.65 and 2.74 (×2) Å and 3 S at 2.92, 3.02 and 3.04 Å.", "largest_moments_μB": ["V 2.80", "Mo -0.42", "Mo -0.36", "Mo -0.26", "Mo 0.10", "Mo 0.08", "Mo 0.07"], "Bader_charges_e": ["V +0.91"], "one_electron_levels_in_the_gap_eV": {"HSE06": ["0.03: up, filled, 57% on Mo, 38% on S, 5% on V", "0.09: up, filled, 41% on Mo, 37% on V, 22% on S", "0.21: up, filled, 65% on Mo, 23% on S, 12% on V", "0.53 (×2): up, filled, 45% on V, 36% on Mo, 18% on S", "0.01: down, filled, 57% on Mo, 42% on S", "0.68: down, filled, 62% on Mo, 26% on S, 12% on V", "0.79: down, filled, 63% on Mo, 26% on S, 11% on V"], "r²SCAN+rVV10 with spin–orbit coupling": ["0.03: filled", "0.18: filled", "0.44: filled", "0.67: filled", "0.76: filled", "0.79: filled", "0.98: filled"]}, "charge_correction_eV": 0.69, "nearest_atoms": ["V 0.00 0.00 1.81", "Mo -1.62 0.98 -0.17", "Mo -0.06 -1.72 -0.20", "Mo 1.56 1.01 -0.19", "S 1.48 -2.50 1.46", "S -1.59 -2.54 1.44", "S -1.55 2.72 1.47", "S 3.02 0.11 1.45", "S 1.50 2.74 1.45", "S -3.10 0.08 1.46", "S -0.04 0.10 -1.72"], "next_states_found": [{"higher_by_eV": {"HSE06": 0.44}, "net_spin_μB": 4, "structure": "One V lies 0.48 Å outwards and 0.29 Å sideways from a site of S, with 3 Mo at 2.69 and 2.87 (×2) Å and 4 S at 2.84 (×2) and 3.08 (×2) Å."}]}], "lowest_neutral_shapes_of_the_search": [{"method": "r²SCAN+rVV10, roughly, in the small cell", "above_the_lowest_eV": 0.0, "net_spin_μB": 1, "structure": "One V lies 0.29 Å outwards and 0.53 Å sideways from a site of S, with 4 Mo at 2.57 (×2), 2.93 and 3.63 Å and 2 S at 2.60 Å."}, {"method": "r²SCAN+rVV10, roughly, in the small cell", "above_the_lowest_eV": 0.27, "net_spin_μB": 3, "structure": "One V lies 0.43 Å outwards and 0.49 Å sideways from a site of S, with 3 Mo at 2.56, 2.83 and 2.95 Å and 3 S at 2.65, 2.69 and 3.05 Å."}, {"method": "r²SCAN+rVV10, roughly, in the small cell", "above_the_lowest_eV": 0.6, "net_spin_μB": 5, "structure": "One V lies 0.58 Å outwards and 0.05 Å sideways from a site of S, with 3 Mo at 2.83 and 2.87 (×2) Å and 2 S at 3.08 Å."}, {"method": "r²SCAN+rVV10, roughly, in the small cell", "above_the_lowest_eV": 1.04, "net_spin_μB": 1, "structure": "One V lies 0.11 Å outwards and 1.14 Å sideways from a site of S, with 3 S at 2.28, 2.53 and 2.61 Å and 4 Mo at 2.31, 2.76, 3.16 and 3.30 Å. Of the host's atoms, these have drawn apart: Mo–S from 2.40 to 3.18 Å."}], "run_times": ["r²SCAN+rVV10 single point in our DFT code (48 atoms): 16 s on 4 vCPUs (AMD EPYC).", "r²SCAN+rVV10 rough relaxations of the search, up to eight in turn, in our DFT code, 25 runs (48 atoms): 116 to 3,998 s each on 4 vCPUs (AMD EPYC, Intel Xeon).", "relaxations with a learned potential, and not DFT (48 atoms): 10 s on one shared H100.", "relaxations with the learned potential PET-MAD, and not DFT (48 atoms): 122 s on 16 vCPUs (Intel Xeon).", "r²SCAN+rVV10 single point in our DFT code, 5 runs (108 atoms): 25 to 270 s each on 16 vCPUs (AMD EPYC, Intel Xeon).", "r²SCAN+rVV10 relaxation in our DFT code, 16 runs (108 atoms): 55 to 597 s each on 16 vCPUs (AMD EPYC, Intel Xeon).", "HSE06 single point in our DFT code (108 atoms): 13 s on one H200.", "HSE06 relaxation in our DFT code, 14 runs (108 atoms): 16 to 50 s each on one H100.", "HSE06 search for a lower electronic state in our DFT code, 3 runs (108 atoms): 39 to 65 s each on one H100.", "r²SCAN+rVV10 search for a lower electronic state in our DFT code, 4 runs (108 atoms): 332 to 1,376 s each on 16 vCPUs (AMD EPYC 9755, Intel Xeon).", "screened hybrid single point in our DFT code (108 atoms): 22 s on one H200.", "screened hybrid single point with a search for a lower electronic state in our DFT code, 3 runs (108 atoms): 77 to 138 s each on one H100.", "rev-vdW-DF2 single point in our DFT code (108 atoms): 21 s on 16 vCPUs (AMD EPYC).", "rev-vdW-DF2 relaxation with a search for a lower electronic state in our DFT code, 3 runs (108 atoms): 242 to 442 s each on 16 vCPUs (AMD EPYC, Intel Xeon).", "r²SCAN+rVV10 spin–orbit single point in our DFT code (108 atoms): 10 s on one H200.", "r²SCAN+rVV10 spin–orbit single point with a search for a lower electronic state in our DFT code, 3 runs (108 atoms): 33 to 48 s each on one H100."]}